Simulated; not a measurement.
{"formula": "La2Pd6SiB", "space_group": "R-3m", "property": "relaxed structure and formation energy", "method": {"name": "r²SCAN", "program": "dft", "known_error": "On alloys and other crystals with few anions or none in our tests, it missed measured formation enthalpies by 0.05 eV per atom and volumes by 1.5% on average. Its competing phases and elements may have used any of our builds. Put on one zero, their energies agreed within 0.13 meV per atom in nine of ten, but about one magnetic run in fifty ended in another state."}, "notes": ["A learned potential took the relaxation's first steps, and DFT finished it. No distortion of lower symmetry was looked for, except any that an order of spins or orbitals brings, so the crystal may be unstable against one.", "The hull is built from a list of measured and predicted phases of these elements, in the same method. Most of those were relaxed by a learned potential and then loosely by DFT, which in a few left the potential's cell as it was.", "In our tests the cohesive energies of 22 transition metals missed by 0.4 eV per atom on average, and a compound carries its elements' errors in proportion.", "The states at the Fermi level are averaged over about 0.1 eV.", "Our list of phases has no other structure of this formula, so none was compared."], "values": {"formation_energy_eV_per_atom": -0.776, "energy_above_hull_meV_per_atom": 77, "cohesive_energy_eV_per_atom": 5.11, "band_gap_eV": 0.0, "states_at_fermi_level_per_eV_per_atom": 0.69, "unenhanced_sommerfeld_coefficient_mJ_per_K2_per_mol_of_atoms": 1.64, "density_g_per_cm3": 8.77, "volume_Å3_per_atom": 18.09, "magnetic_order": "none", "dimensions_of_bonding": 3, "is_polar": false, "nearest_neighbours_Å": {"Pd–B": 2.1, "Pd–Si": 2.51, "La–Pd": 3.01}, "neighbours": {"La": "12 Pd (6 at 3.01, 3 at 3.46 and 3 at 3.61 Å), 3 Si at 3.51 Å, 3 B at 3.91 Å and 3 La at 3.98 Å [1 more B at 4.20 Å]", "Pd": "1 B at 2.10 Å, 1 Si at 2.51 Å, 6 Pd (2 at 2.81, 2 at 2.95 and 2 at 2.99 Å) and 4 La (2 at 3.01, 1 at 3.46 and 1 at 3.61 Å)", "Si": "6 Pd at 2.51 Å and 6 La at 3.51 Å [distorted icosahedron]", "B": "6 Pd at 2.10 Å [BPd₆ octahedron]"}, "lowest_mixture_of_other_formulas": [{"formula": "La2Pd6Si", "space_group": "R-3m", "share_of_atoms": 0.545, "formation_energy_eV_per_atom": -0.899, "structure_is_by_analogy": true}, {"formula": "La4Pd12Si", "space_group": "Im-3m", "share_of_atoms": 0.206, "formation_energy_eV_per_atom": -0.882, "structure_is_by_analogy": true}, {"formula": "La3Pd20Si6", "space_group": "Fm-3m", "share_of_atoms": 0.132, "formation_energy_eV_per_atom": -0.812, "structure_is_from": "the Materials Project"}, {"formula": "LaB6", "space_group": "Pm-3m", "share_of_atoms": 0.117, "formation_energy_eV_per_atom": -0.628, "structure_is_from": "the Materials Project"}], "energy_above_that_mixture_meV_per_atom": 77}, "structure": {"cell": {"a": 5.791, "c": 18.681}, "sites": [["La", "6c", 0, 0, 0.2754], ["Pd", "18h", 0.1615, 0.8385, 0.1027], ["Si", "3a", 0, 0, 0], ["B", "3b", 0, 0, 0.5]], "relaxed_in": "r²SCAN", "before_relaxation": {"source": "a calculated one from the Alexandria database", "space_group": "R-3m", "cell": {"a": 5.836, "c": 18.737}, "sites": [["La", "6c", 0, 0, 0.2757], ["Pd", "18h", 0.1618, 0.8382, 0.1022], ["Si", "3a", 0, 0, 0], ["B", "3b", 0, 0, 0.5]]}}, "notes_on_the_results": {"notes": ["The formation energy is relative to double hcp La, fcc Pd (ferromagnetic in r²SCAN, unlike the real metal; the moments lower that metal by about 10 meV per Pd atom), diamond Si and α-rhombohedral B.", "No lower state came from starting with parallel spins."]}, "run_times": {"relaxation_and_ground_state": ["The learned potential PET-MAD, first guess at the structure, which DFT may not use (10 atoms): 10 s on 4 vCPUs (AMD EPYC).", "r²SCAN single point, 5 runs (10 atoms): from 15 s (196 k-points, light settings) to 28 s (196 k-points, spin-polarised, light settings) on 4 vCPUs, summing to 97 s.", "r²SCAN relaxation (10 atoms, 245 k-points, 6 steps): 12 s on 16 vCPUs (Intel Xeon).", "r²SCAN single point with band energies (10 atoms, 245 k-points, bands at 165 k-points): 12 s on 16 vCPUs (Intel Xeon).", "Together these used 14 vCPU-minutes."]}}